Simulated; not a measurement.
{"formula": "CdSnSbAs", "space_group": "Cc", "property": "band gap", "method": {"name": "HSE06, without phonons or spin–orbit coupling, but for the values that name the coupling", "program": "dft"}, "notes": ["The change that spin–orbit coupling makes to the gap is from HSE06 made self-consistent with it.", "In our tests on 16 gaps under 4 eV, HSE06 with the coupling was 0.2 eV narrower than measured on average, and it can be 1 eV narrower in an ionic crystal."], "caution": "Some of these results are doubtful; see the notes after them.", "structure": {"cell": {"a": 8.949, "b": 8.951, "c": 7.598, "beta": 125.32}, "sites": [["Cd", "4a", 0, 0.1382, 0], ["Sn", "4a", 0.0237, 0.3849, 0.5001], ["Sb", "4a", 0.1389, 0.1237, 0.7504], ["As", "4a", 0.1379, 0.3771, 0.2497]], "relaxed_in": "r²SCAN+rVV10", "starting_structure": "a calculated one from the Open Quantum Materials Database"}, "values": {"band_gap_eV": 0.18, "gap_type": "direct", "valence_top_at": "Γ", "conduction_bottom_at": "Γ", "least_direct_gap_eV": 0.18, "band_gap_with_spin_orbit_eV": 0.0}, "ground_state": {"method": "r²SCAN+rVV10", "program": "dft", "energy_above_hull_meV_per_atom": 9, "band_gap_eV": 0.0, "band_gap_with_spin_orbit_eV": 0.0, "magnetic_order": "none"}, "notes_on_the_results": {"notes": ["With the coupling, any gap is under 0.05 eV.", "The remaining notes are on the crystal's structure and ground state.", "The ground state's bands, in r²SCAN+rVV10, touch or overlap only slightly, and that functional can close a real gap."], "on_the_method": {"known_error": "In our tests on 27 semiconductors to which it gave under 1 eV, HSE06 missed the measured gap by 0.2 eV on average."}}, "run_times": {"this_property": ["HSE06 single point with band energies, 12 runs (8 atoms): from 19 s (3×3×3 k-mesh, bands at 5 k-points) to 84 s (60 k-points, bands at 5 k-points) on 16 vCPUs, summing to 7.6 min.", "HSE06+SOC single point with band energies, 4 runs (8 atoms, 45 k-points): from 3.5 min (bands at 5 k-points) to 4.0 min (bands at 1 k-point) on 32 vCPUs, summing to 15 min.", "Together these used 10 vCPU-hours."]}}